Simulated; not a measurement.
{"step": "SiH3SiH2SiH2* → SiH2SiH2* + SiH3*", "face": "C54-TiSi₂(131)", "about": "Part of a network of reactions for the thermal atomic layer deposition of TiSi2 on itself. The slab was cut from the crystal at rev-vdW-DF2's lattice (a = 4.805, b = 8.267, c = 8.541 Å), and is 7.5 Å thick, with its lowest 50% of atoms held and Si and Ti outermost. In rev-vdW-DF2 its surface energy is 10% above that of the lowest face that was tried, (111), at chemical potentials midway between those of the film's equilibria with its two neighbouring solids. In rev-vdW-DF2's tests of this slab with Cl, CO and an adatom, a finer k-mesh than the energies' moved an energy of adsorption by up to 0.01 eV (0.8%), a wider cell (where the site was the same) by 0.008 eV (0.5%), and more held layers by 0.01 eV (0.7%), where the percentages are of those energies' mean size. By rev-vdW-DF2's static energies this ending would take up more Si even at the film's Si-poor limit, so a lone fragment here binds to a face that would probably be partly covered. The film is taken to be this form of the crystal, though it may grow in another, or be amorphous.", "method": "Plane-wave PAW DFT in our DFT code. rev-vdW-DF2 made the structures and vibrations, from starts that learned potentials proposed, and r²SCAN+rVV10, optB88-vdW and RPBE are single points on those structures. optB88-vdW is close kin to rev-vdW-DF2, so their agreement shows little, and RPBE has no dispersion, so it binds large fragments too weakly. A star marks what is adsorbed. Each fragment is alone in its cell on a clean face, where a film that grows is crowded and rough. Energies are electronic, with no zero-point energy unless they say so. The slab is Ti24Si48, with its lowest 36 atoms held, in a cell of 1.11 nm² by 25 Å, with a dipole correction. Its k-mesh is 2×2 shifted for structures and 3×3 shifted for energies, which are extrapolated from a Gaussian smearing of 0.2 eV. Each energy had a search for lower electronic states. rev-vdW-DF2's also tested for a magnet, and the other methods have spin only where it found one. Wavenumbers are with the slab held still, so by the reduced mass the stretch of a bond to one of its atoms is too low, by up to about half where that atom is much the lighter. Reactants and products are each at their lowest found, and apart, from runs that aren't among those timed here. Atoms count as bonded within 1.22 times the sum of their covalent radii plus 0.1 Å, and hollows of different stacking aren't told apart.", "search": "The learned potential PET-MAD began 18 scans and 40 guesses with the bonds half made, and refined the lowest, which it also tried at 24 other places. Another learned potential climbed from 32 copies of the lowest tops. A second search began from a low pose of SiH3SiH2SiH2* that DFT had relaxed. DFT tried 2 of the lowest paths, and a lower one may exist. Moves between sites and conformers are taken to be faster than the step. One calculator jumped between all these structures, which is the likely cause of any warning on its trajectory's energy.", "known_errors": ["Against 15 barriers of small molecules on Ru, Rh, Ir and NiAl, derived from measurements (three are those of functionals that match molecular beams, one of them RPBE), the mean absolute error was 0.41 eV (46% of the mean size) in rev-vdW-DF2, 0.50 (55%) in r²SCAN+rVV10, 0.35 (39%) in optB88-vdW and 0.16 (18%) in RPBE. On average rev-vdW-DF2 put the 7 from the gas 0.56 eV (77%) too low, the 5 splittings on the surface 0.29 eV (31%) too low and the 3 recombinations 0.28 eV (22%) too high. In rev-vdW-DF2, 29 differences between them of over 0.2 eV (0.87 on average) were 58% off, and 86% had the right sign. So rev-vdW-DF2 missed our pass mark (0.2 eV and 25%, with differences under 50% off and 85% right in sign). RPBE met it. Trends between faces are barely tested. No measured case had a halogen, a precursor or a large ligand, or was on Mo or a silicide.", "A random 162 steps were searched again on PET-MAD alone, about three times as hard and from another seed. In rev-vdW-DF2 its top was over 0.1 eV lower (about 14% of a typical barrier) in 24, and that much higher in 11. Only 10 of the lower ones were converged saddles that lead to the products, and those were at most 0.5 eV lower.", "As a test of the program alone, VASP made r²SCAN+rVV10 single points on the same structures for 1099 steps of smaller fragments without spin. Its barriers differed from our DFT code's by a mean 0.004 eV (0.6% of their mean size), and by at most 0.03."], "outcome": "The top is a saddle that was converged on DFT's forces, with a negative curvature along its mode. DFT relaxations from its two sides gave the structures before and after it. Those could stop at 0.05 eV/Å, so either may be a shelf and no true minimum.", "top_above_the_reactants_eV": {"rev-vdW-DF2": 0.52, "r²SCAN+rVV10": 0.61, "optB88-vdW": 0.49, "RPBE": 0.53, "range": "0.12 eV, 22% of their mean size (0.12 eV without RPBE)"}, "reaction_energy_eV": {"rev-vdW-DF2": -0.6, "r²SCAN+rVV10": -0.78, "optB88-vdW": -0.6, "RPBE": -0.66, "range": "0.18 eV, 27% of their mean size (0.18 eV without RPBE)", "signs": "agree"}, "rates": {"about": "By transition-state theory, at kT/h over the highest in free energy of the top and the two sides, with no tunnelling, diffusion or count of equivalent paths. Where two fragments meet, a constant is per site, and is to be multiplied by both coverages. The adsorbate's atoms vibrate harmonically on a rigid slab, with imaginary modes and those under 50 cm⁻¹ raised to that, which understates the entropy of what is loosely bound.", "°C": [200, 300, 400], "forward": {"rev-vdW-DF2_zero_point_change_to_the_top_eV": -0.02, "rev-vdW-DF2_prefactor_over_the_top_at_300_°C_per_s": "7.9e+12", "log10_rate_constant_per_s": {"rev-vdW-DF2": [7.5, 8.4, 9.1], "r²SCAN+rVV10": [6.6, 7.7, 8.5], "optB88-vdW": [7.9, 8.8, 9.4], "RPBE": [7.4, 8.4, 9.1], "range": [1.3, 1.1, 0.9], "range_without_RPBE": [1.3, 1.1, 0.9]}}, "backward": {"rev-vdW-DF2_zero_point_change_to_the_top_eV": -0.01, "rev-vdW-DF2_prefactor_over_the_top_at_300_°C_per_s": "1.9e+13", "log10_rate_constant_per_s": {"rev-vdW-DF2": [1.3, 3.4, 4.9], "r²SCAN+rVV10": [-1.5, 1.1, 3.0], "optB88-vdW": [1.7, 3.8, 5.2], "RPBE": [0.6, 2.8, 4.4], "range": [3.2, 2.7, 2.2], "range_without_RPBE": [3.2, 2.7, 2.2]}}}, "in_rev-vdW-DF2": {"apart": {"SiH3SiH2SiH2*": "Si to 3 Si and 2 Ti; H to 1 Ti (×3); Si to 2 Ti; Si to 1 Ti", "SiH2SiH2*": "Si to 1 Si and 1 Ti; Si to 1 Si and 2 Ti; H to 1 Ti", "SiH3*": "Si to 3 Si and 2 Ti; H to 1 Ti (×2)"}, "along_the_path": {"before": {"eV_against_the_top_on_the_structures_mesh": -0.33, "parting_Si4–Si7_Å": 2.39, "bonded": "Si to 1 Si and 1 Ti; Si to 1 Si and 2 Ti; H to 1 Ti (×2); Si to 1 Ti"}, "top": {"eV_against_the_top_on_the_structures_mesh": 0.0, "parting_Si4–Si7_Å": 2.75, "bonded": "Si to 1 Si and 1 Ti (×2); Si to 1 Si and 2 Ti; H to 1 Ti (×2)"}, "after": {"eV_against_the_top_on_the_structures_mesh": -0.49, "parting_Si4–Si7_Å": 3.67, "bonded": "Si to 1 Si and 1 Ti (×2); Si to 1 Si and 2 Ti; H to 1 Ti (×2)"}}, "at_the_top": {"bonds_to_the_slab_Å": {"Si1–Si(s)": [2.33], "Si1–Ti(s)": [2.69], "Si4–Ti(s)": [2.54, 2.62], "Si4–Si(s)": [2.83], "H5–Ti(s)": [1.84], "Si7–Si(s)": [2.65], "Si7–Ti(s)": [2.72], "H8–Ti(s)": [1.88]}, "own_bonds_Å": {"Si1–H2": 1.5, "Si1–H3": 1.5, "Si1–Si4": 2.58, "Si4–H5": 1.67, "Si4–H6": 1.51, "Si4–Si7": 2.75, "Si7–H8": 1.63, "Si7–H9": 1.5, "Si7–H10": 1.51}, "bader_charge_e": -0.84, "bader_charges_e": {"Si1": 1.12, "Si4": 0.79, "Si7": 1.63}, "work_function_eV": {"clean": 4.38, "with_it": 4.76}, "d_band_centre_of_the_bonded_atoms_when_clean_eV": 1.04, "largest_move_of_a_slab_atom_Å": 0.23, "wavenumbers_cm-1": "174i 97 113 136 176 184 243 293 311 339 367 437 440 471 525 566 592 690 783 861 895 1227 1246 1432 1443 2043 2061 2080 2104 2124", "structure_Å": "Si1 0.00 0.00 1.82; H2 -1.11 -0.44 2.73; H3 1.25 0.10 2.65; Si4 -0.63 2.50 1.72; H5 -0.58 4.17 1.70; H6 -0.11 2.53 3.13; Si7 -3.35 2.19 2.01; H8 -4.84 1.56 1.78; H9 -3.77 3.49 2.60; H10 -3.01 1.26 3.15; Ti(s) -0.15 1.27 -0.55; Si(s) 0.46 -1.35 -0.02; Ti(s) -1.09 4.24 -0.07; Si(s) 1.54 3.08 0.00; Si(s) -2.67 2.34 -0.56; Ti(s) -4.75 1.04 -0.02"}}, "doubts": ["Some of these results are doubtful; see the notes after them."], "notes_on_the_results": {"doubts": ["SiH3SiH2SiH2* is 0.20 eV higher in rev-vdW-DF2 in the lowest pose found with no bond past the usual limit."]}, "run_times": ["a search for a fragment's poses with the learned potential PET-MAD (82 atoms): 600 s on 16 vCPUs (Intel Xeon).", "a search for a step's saddles with the learned potential PET-MAD, 2 runs (82 atoms): 1,078 to 1,200 s each on 16 vCPUs (AMD EPYC).", "rev-vdW-DF2 search for a saddle and its ends in our DFT code, with the learned potential PET-MAD choosing the steps, 3 runs (82 atoms): 234 to 793 s each on 16 vCPUs (AMD EPYC).", "rev-vdW-DF2 relaxation of a slab in our DFT code (72 atoms): 31 s on 16 vCPUs (AMD EPYC).", "rev-vdW-DF2 single point on a slab in our DFT code, with a search for lower electronic states, 3 runs (72 to 82 atoms): 14 to 344 s each on 16 vCPUs (AMD EPYC).", "r²SCAN+rVV10 single point on a slab in our DFT code, with a search for lower electronic states, 2 runs (72 to 82 atoms): 104 to 138 s each on 16 vCPUs (AMD EPYC, Intel Xeon).", "optB88-vdW single point on a slab in our DFT code, with a search for lower electronic states, 2 runs (72 to 82 atoms): 31 to 35 s each on 16 vCPUs (AMD EPYC).", "RPBE single point on a slab in our DFT code, with a search for lower electronic states, 2 runs (72 to 82 atoms): 40 to 49 s each on 16 vCPUs (Intel Xeon).", "searches for saddles and their ends with a learned potential, and not DFT (82 atoms): 16 s on one shared H100.", "rev-vdW-DF2 force constants of an adsorbate by finite differences in our DFT code, 2 runs (82 atoms): 274 to 426 s each on 16 vCPUs (AMD EPYC)."]}